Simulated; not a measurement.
{"formula": "NaMgF3", "space_group": "Pnma", "property": "relaxed structure and ground state", "method": {"name": "r²SCAN+rVV10", "program": "dft", "in_general": "The crystal is relaxed with density functional theory in a plane-wave PAW code, using r²SCAN+rVV10, with spin. That is r²SCAN, a meta-GGA functional, with the nonlocal rVV10 term for dispersion forces. DFT starts from a learned potential's guess (PET-MAD or PET-OMat) where that lies near the starting structure, and from the starting structure too where the guess goes far. A few collinear magnetic orders are tried wherever a moment survives, and the relaxation keeps the starting symmetry unless such an order lowers it. All this is at 0 K, for perfectly ordered crystals, without zero-point energy, spin–orbit coupling or a Hubbard U."}, "values": {"volume_Å3_per_atom": 10.97, "density_g_per_cm3": 3.16, "formation_energy_eV_per_atom": -3.548, "cohesive_energy_eV_per_atom": 4.67, "band_gap_eV": 8.06, "least_direct_gap_eV": 8.07, "magnetic_order": "none"}, "structure": {"cell": {"a": 5.465, "b": 7.589, "c": 5.293}, "sites": [["Na", "4c", 0.0537, 0.25, 0.4856], ["Mg", "4a", 0, 0, 0], ["F", "4c", 0.4686, 0.25, 0.5965], ["F", "8d", 0.203, 0.5504, 0.6998]], "relaxed_in": "r²SCAN+rVV10", "starting_structure": "a measured one from the Crystallography Open Database", "before_relaxation": {"space_group": "Pnma", "cell": {"a": 5.489, "b": 7.669, "c": 5.362}, "sites": [["Na", "4c", 0.044, 0.25, 0.4906], ["Mg", "4a", 0, 0, 0], ["F", "4c", 0.4727, 0.25, 0.5863], ["F", "8d", 0.2041, 0.547, 0.703]]}}, "measured": ["Measured at 300 K: a = 5.489 Å, b = 7.669 Å and c = 5.362 Å (Mitchell et al., Physics and Chemistry of Minerals, 2007; COD 9010943). The relaxed volume is 2.7% smaller. In the measured cell, the relaxed fractional coordinates put every atom within 0.06 Å of its measured place."], "notes_on_the_results": {"notes": ["Relaxed NaMgF₃: space group Pnma, 20 atoms in the primitive cell, 10.97 Å³ per atom, 3.16 g/cm³", "Neighbours: Na has 8 F at 2.26 to 2.67 Å [1 more F at 3.12 Å]. Mg has 6 F (4 at 1.97 and 2 at 1.98 Å) [MgF₆ octahedron]. F1 has 2 Mg at 1.97 Å (148° apart) and 2 Na at 2.26 and 2.34 Å. F2 has 2 Mg at 1.97 and 1.98 Å (149° apart) and 3 Na (1 at 2.29, 1 at 2.52 and 1 at 2.67 Å). The shortest Na–Mg distance is 3.09 Å, Na–Na 3.70 Å and Mg–Mg 3.79 Å.", "Formation energy: −3.548 eV per atom, from bcc Na (space group Im-3m), hcp Mg (space group P6_3/mmc) and F₂ molecules.", "Magnetism: no moments survive from a start with parallel spins.", "Band gap (r²SCAN+rVV10): 8.06 eV, indirect, from a point near k = (0.03, 0.29, 0.03) to Γ. At their nearest, the two edges' k-points lie 0.25 Å⁻¹ apart. The least direct gap is 8.07 eV, at Γ. Here k is in the reciprocal axes of the conventional cell."]}, "run_times": {"this_calculation": ["The learned potential PET-MAD, first guess at the structure, which DFT may not use (20 atoms): 10 s on 4 vCPUs (AMD EPYC).", "r²SCAN+rVV10 single point (20 atoms, 36 k-points, spin-polarised): 23 s on 4 vCPUs (AMD EPYC).", "r²SCAN+rVV10 single point (20 atoms, 200 k-points): 7 s on 16 vCPUs (Intel Xeon).", "r²SCAN+rVV10 relaxation (20 atoms, 36 k-points, 7 steps): 20 s on 16 vCPUs (Intel Xeon).", "r²SCAN+rVV10 single point with band energies (20 atoms, 54 k-points, bands at 72 k-points): 6 s on 16 vCPUs (AMD EPYC).", "r²SCAN+rVV10 single point with band energies (20 atoms, 54 k-points, bands at 11 k-points): 11 s on 4 vCPUs (AMD EPYC).", "Together these used 12 vCPU-minutes."]}}